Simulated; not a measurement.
{"formula": "RbHg3Cl7", "space_group": "C2/m", "property": "one free layer's structure and bands, and the energy to peel it off the crystal", "method": {"name": "r²SCAN+rVV10, with HSE06 for the gap that is marked so", "program": "dft", "known_error": "In our tests its exfoliation energies lay within the wide scatter of measurements for three crystals and 35% under the one measurement for a fourth, the gaps of 11 monolayers were on average a fifth narrower than tunnelling spectra give on a substrate (which itself narrows them), and the ionisation energies of three dichalcogenides were within 0.15 eV of the usual values on a substrate, so that with the narrow gaps their affinities came out 0.4 to 0.6 eV too large, while wide-gap BN's ionisation energy was 1.5 eV too small. Those tests were all without HSE06."}, "notes": ["Energies are for each Å² that the layer has in the crystal.", "Here k is in the reciprocal vectors of the layer's cell.", "The layer's other figures leave out spin–orbit coupling.", "The layer was relaxed with about 14 Å of vacuum between its images, keeping its symmetry, and wasn't tested for distortions or unstable vibrations.", "The space group and the ground state are the bulk crystal's, as are the sizes of the errors in the later notes, though their warnings about the method hold for the layer too.", "The remaining notes are on the crystal's structure and ground state.", "The gap of a halide in r²SCAN+rVV10 is typically 25 to 35% too narrow, by our tests."], "caution": "Some of these results are doubtful; see the notes after them.", "values": {"exfoliation_energy_meV_per_Å2": null, "exfoliation_energy_without_relaxing_the_layer_meV_per_Å2": 49.6, "layer_band_gap_eV": null, "layer_spacing_in_the_crystal_Å": 5.39, "shortest_contact_between_layers_Å": 3.02}, "structure": {"free_layer": {"layer_group_in_its_standard_setting": "p112/m", "cell": {"a": 6.415, "b": 9.572, "gamma": 111.02}, "columns": ["element", "x", "y", "height_Å"], "atoms": [["Rb", 0.0, 0.0, 0.0], ["Hg", 0.5, 0.0, -2.824], ["Hg", 0.0, 0.5, 0.0], ["Hg", 0.5, 0.0, 2.824], ["Cl", 0.2941, 0.1515, -2.99], ["Cl", 0.7059, 0.8485, -2.99], ["Cl", 0.2238, 0.3645, 0.0], ["Cl", 0.5, 0.0, 0.0], ["Cl", 0.7762, 0.6355, 0.0], ["Cl", 0.2941, 0.1515, 2.99], ["Cl", 0.7059, 0.8485, 2.99]], "relaxed_in": "r²SCAN+rVV10"}, "bulk_crystal": {"cell": {"a": 8.682, "b": 10.779, "c": 6.401, "beta": 96.56}, "sites": [["Rb", "2a", 0, 0, 0], ["Hg", "2b", 0, 0.5, 0], ["Hg", "4h", 0, 0.2619, 0.5], ["Cl", "2c", 0, 0, 0.5], ["Cl", "4i", 0.3475, 0, 0.2788], ["Cl", "8j", 0.1612, 0.282, 0.2255]], "relaxed_in": "r²SCAN+rVV10", "starting_structure": "a calculated one from the Alexandria database"}}, "ground_state": {"method": "r²SCAN+rVV10", "program": "dft", "energy_above_hull_meV_per_atom": 23, "magnetic_order": "none"}, "notes_on_the_results": {"notes": ["The state of the free layer is in doubt, since its cell was still changing at our limit on its steps. So the relaxed layer's figures are unreliable, and none is given as a value. Its structure is given as its runs left it.", "The layer's gap comes out indirect, with its valence top at k = (0.5, 0) and its conduction bottom at Γ, but by under 0.1 eV, too little for the method to settle.", "In HSE06, by the DFT code, at the same positions and without spin–orbit coupling, the layer's gap is 4.39 eV, direct or nearly so. The crystal's gap in HSE06 is 3.47 eV.", "In the DFT code's r²SCAN+rVV10, the layer's gap is 3.46 eV with spin–orbit coupling and 3.48 eV without.", "The shortest contact between the crystal's layers is Hg–Cl, which may be partly a chemical bond, unlike those in the van der Waals crystals of our tests.", "The longer bonds between the layers would make the crystal count as three-dimensional if all were about 0.1 Å shorter, so calling it layered says little about how firmly the layers hold."]}, "run_times": {"this_property": ["r²SCAN+rVV10 single point, 6 runs (11 atoms): from 17 s (12 k-points, cell with vacuum) to 25 s (60 k-points) on 4 vCPUs, summing to 2.2 min.", "r²SCAN+rVV10 relaxation in a fixed cell, 12 runs (11 atoms, 12 k-points, cell with vacuum, 6 steps): 7 to 27 s each on 16 vCPUs, summing to 2.4 min.", "r²SCAN+rVV10 single point with band energies, 4 runs (11 atoms, bands at 42 k-points, cell with vacuum): from 12 s (12 k-points) to 18 s (10 k-points) on 16 vCPUs (AMD EPYC), summing to 60 s.", "HSE06 single point with band energies (11 atoms, 6 k-points, bands at 3 k-points, cell with vacuum): 12 s on 32 vCPUs (AMD EPYC).", "HSE06 single point with band energies (11 atoms, 36 k-points, bands at 3 k-points): 18 s on 16 vCPUs (Intel Xeon).", "r²SCAN+rVV10+SOC single point with band energies (11 atoms, 6 k-points, bands at 13 k-points, cell with vacuum): 17 s on 16 vCPUs (AMD EPYC).", "Together these used 79 vCPU-minutes."]}}